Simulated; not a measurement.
{"formula": "CsInTe2", "space_group": "C2/c", "property": "refractive index and optical absorption", "method": {"name": "r²SCAN+rVV10 by independent particles, moved to HSE06's gap, without excitons, local fields, phonons or spin–orbit coupling", "program": "dft", "known_error": "In our tests on 54 crystals with direct gaps over 1.2 eV, it missed the refractive index measured below the gap by 3% on average, while Abbe numbers were about a quarter too high, and absorption near the edge was often only half the measured."}, "notes": ["If p, d or f levels of Te form a band edge, spin–orbit coupling mixes them, which can brighten a weak or forbidden transition, though not one that parity forbids, and can shrink the spread between polarisations.", "The onsets share the error of HSE06's gap. In our tests on 150 semiconductors to which it gave 1 to 4 eV, HSE06 missed the measured gap by 0.3 eV on average, and was up to about 1 eV too narrow in ionic ones.", "The remaining notes are on the crystal's structure and ground state.", "The gap in r²SCAN+rVV10 is typically 20 to 30% too narrow, by our tests.", "With spin–orbit coupling a gap in r²SCAN+rVV10 is usually too narrow, so it needn't be nearer the real one than the gap without."], "caution": "Some of these results are doubtful; see the notes after them.", "structure": {"cell": {"a": 12.387, "b": 12.387, "c": 18.161, "beta": 99.83}, "sites": [["Cs", "8f", 0.0354, 0.1874, 0.3966], ["Cs", "8f", 0.2158, 0.4368, 0.1125], ["In", "8f", 0.1028, 0.1871, 0.6647], ["In", "8f", 0.1463, 0.4368, 0.8334], ["Te", "4e", 0, 0.4209, 0.25], ["Te", "4e", 0, 0.9542, 0.25], ["Te", "8f", 0.0471, 0.3127, 0.9314], ["Te", "8f", 0.2042, 0.0606, 0.5679], ["Te", "8f", 0.2337, 0.188, 0.2513]], "relaxed_in": "r²SCAN+rVV10", "starting_structure": "a measured one from the Crystallography Open Database"}, "values": {"refractive_index_at_long_wavelengths": 2.39, "electronic_permittivity": 5.69, "refractive_index_at_589_nm": 2.65, "refractive_index_at_589_nm_by_polarisation": {"perpendicular to the ab plane": 2.56, "along a": 2.7, "along b": 2.7}, "birefringence_at_long_wavelengths": 0.048, "birefringence_at_589_nm": 0.14, "abbe_number": null, "onset_of_direct_absorption_at_1_per_μm_eV": 2.4, "onset_above_band_gap_eV": 0.09, "onset_of_direct_absorption_at_10_per_μm_eV": 2.8, "direct_absorption_at_589_nm_per_μm": 0, "efficiency_of_an_ideal_solar_cell_0.5_μm_thick_by_direct_absorption_percent": 13.7}, "ground_state": {"method": "r²SCAN+rVV10", "program": "dft", "energy_above_hull_meV_per_atom": 0, "magnetic_order": "none"}, "notes_on_the_results": {"notes": ["Every transition is moved up by 0.41 eV, which makes the least direct gap 2.32 eV, as in HSE06. That is also its band gap, to within 0.02 eV.", "The transition across r²SCAN+rVV10's least direct gap, at Γ, is weak: its Kane energy 2|p|²/m is 0.01 eV, as a mean over polarisations. That is summed over the 2 transitions within about 0.03 eV of the lowest. The first transition at that point whose mean Kane energy is 1 eV or more lies 0.05 eV higher.", "Some polarisation reaches 1 per μm at 2.38 eV, and at 2.76 eV all of them do, a spread of 0.38 eV. The first polarisation lies along b and the last perpendicular to the ab plane, 90° apart.", "Up to 9 eV, the mean ε₂, smoothed by 0.1 eV, has a peak of 9.2 at 5.4 eV.", "The mean index rises by 0.3346 from 656 to 486 nm, for an Abbe number of 4.9, which doesn't count, since the crystal absorbs at or near those wavelengths.", "Sunlight (AM1.5G) offers 8.8 mA/cm² above the band gap of 2.31 eV, of which a film 500 nm thick on a mirror, with no reflection at its front, absorbs 7.4. With only the radiative loss of a perfect absorber with that gap, a film's efficiency would be 13.7%.", "Spin–orbit coupling, which is left out, narrows the least direct gap by 0.28 eV, and may move the onsets by as much. The absorption at 589 nm could then be much stronger.", "The remaining notes are on the crystal's structure and ground state.", "The ground state's band edges weren't searched for again with spin–orbit coupling, so its gap with that may be too wide."]}, "run_times": {"this_property": ["HSE06 single point with band energies (32 atoms, 4 k-points, bands at 3 k-points): 36 s on 32 vCPUs (AMD EPYC).", "r²SCAN+rVV10 single point with independent-particle optics, 2 runs (32 atoms, 16 k-points): 85 s (1 k-point for the optics, 71 empty bands) and 70 min (225 empty bands, k·p interpolation between the k-points) on 16 vCPUs (Intel Xeon).", "Together these used 19 vCPU-hours."]}}